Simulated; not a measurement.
{"formula": "SrLaScO4", "space_group": "Cmc2_1", "property": "dielectric response", "method": {"name": "r²SCAN perturbation theory, at 0 K", "program": "dft"}, "notes": ["The indices and the reflectance, at normal incidence, hold well below the gap and above the vibrations, and the polarisability is by Clausius and Mossotti's relation. A single permittivity is a mean over directions, and the single index and the reflectance follow from the mean electronic permittivity. The principal indices are listed lowest first, and the birefringence is their spread.", "Tensors have x along a and y in the plane of a and b, and a Born tensor is that of the atom at its site's listed position, with a row for each direction of the field. An element's sites are numbered in the structure's order.", "The listed frequencies are harmonic, at Γ and transverse, with each degenerate set given once, and a negative one is imaginary. Stability away from Γ wasn't calculated.", "The remaining notes are on the crystal's structure and ground state.", "The gap in r²SCAN is typically 20 to 30% too narrow, by our tests."], "caution": "Some of these results are doubtful; see the notes after them.", "structure": {"cell": {"a": 5.686, "b": 12.434, "c": 5.841}, "sites": [["Sr", "4a", 0, 0.1052, 0], ["La", "4a", 0, 0.3916, 0.0285], ["Sc", "4a", 0, 0.2463, 0.5162], ["O", "4a", 0, 0.0832, 0.5735], ["O", "4a", 0, 0.4274, 0.4333], ["O", "8b", 0.2462, 0.2704, 0.7685]], "relaxed_in": "r²SCAN", "starting_structure": "a calculated one from the Materials Project"}, "values": {"static_permittivity": null, "electronic_permittivity": 4.21, "ionic_permittivity": null, "refractive_index": 2.05, "principal_refractive_indices": [2.028, 2.064, 2.066], "birefringence": 0.039, "reflectance_below_the_gap": 0.119, "electronic_polarisability_Å3_per_formula_unit": 12.7, "static_permittivity_tensor": null, "electronic_permittivity_tensor": [[4.11, 0, 0], [0, 4.27, 0], [0, 0, 4.26]], "born_charges_e": [{"site": "Sr", "mean": 2.42, "tensor": [[2.19, 0, 0], [0, 2.66, -0.03], [0, 0.07, 2.43]]}, {"site": "La", "mean": 4.11, "tensor": [[3.72, 0, 0], [0, 4.48, 0.27], [0, -0.12, 4.12]]}, {"site": "Sc", "mean": 3.92, "tensor": [[3.97, 0, 0], [0, 3.57, -0.14], [0, 0.01, 4.23]]}, {"site": "O1", "mean": -2.47, "tensor": [[-2.4, 0, 0], [0, -3.08, 0.02], [0, -0.02, -1.95]]}, {"site": "O2", "mean": -2.66, "tensor": [[-1.73, 0, 0], [0, -3.52, -0.54], [0, -0.46, -2.72]]}, {"site": "O3", "mean": -2.66, "tensor": [[-2.88, 0.2, -0.57], [0.19, -2.05, -0.32], [-0.56, -0.3, -3.05]]}], "infrared_active_frequencies_cm-1": [-117, 104, 110, 125, 126, 143, 154, 175, 177, 193, 193, 219, 233, 255, 266, 278, 303, 308, 319, 322, 342, 351, 391, 422, 433, 494, 507, 535, 550, 571, 739], "permittivity_that_each_adds": null, "other_optical_frequencies_cm-1": [-85, 68, 119, 158, 206, 258, 420, 556], "highest_polar_longitudinal_frequency_cm-1": 739}, "ground_state": {"method": "r²SCAN", "program": "dft", "energy_above_hull_meV_per_atom": 33, "magnetic_order": "none"}, "notes_on_the_results": {"notes": ["The static permittivity is too unsure to count as a result. A vibration at Γ is imaginary, at 117i cm⁻¹, so in r²SCAN the crystal would distort, unless zero-point motion or heat holds it. The ions' response holds only at a minimum. Moving the atoms along the vibration at 117i cm⁻¹ would lower the space group to Cc. From the electrons and the real vibrations alone, the static permittivity would be 21.1 along a, 23.2 along b and 21.6 along c, with a mean of 22.0. That leaves out a polar vibration that came out imaginary or at zero, so a real crystal's value may be far higher for a field along that vibration's dipole.", "The lowest optical vibration's kinetic energy is 74% O and 23% La, and the highest one's 100% O.", "By site, the lowest vibration's kinetic energy is 63% O1 and 23% La."], "on_the_method": {"known_error": "In our tests against measurements, in r²SCAN, electronic permittivities under 5, in transition metals' compounds, were typically 10% off (4 crystals)."}}, "run_times": {"this_property": ["r²SCAN DFPT Γ-point phonons, permittivity and Born charges with their ground state (14 atoms, 48 k-points, further k-points of its own for the field's response): 39 s on 16 vCPUs (Intel Xeon)."]}}